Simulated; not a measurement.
{"formula": "SrBi2Nb2O9", "space_group": "Cmc2_1", "property": "lattice thermal conductivity", "of": {"temperature_K": 300}, "method": {"name": "the phonons' Boltzmann equation with three-phonon, four-phonon and isotope scattering, and wave-like tunnelling between branches, on forces from r²SCAN", "program": "The DFT code, phono3py 4.13 and FourPhonon 1.3, with our own scripts for the force constants", "known_error": "In our test of r²SCAN near 300 K on 7 crystals with such strongly damped phonons, it was typically a factor of 1.4 from the measured value, and mostly too low."}, "notes": ["The crystal is taken as perfectly ordered, and any mixing of its elements on one kind of site, as in a solid solution, would usually lower the conductivity, and greatly if their masses differ widely.", "The conductivity is a mean over directions, for the perfect lattice as it is at 0 K, whether or not that survives to this temperature.", "The force constants were fitted to the forces in 70 randomly displaced supercells, with Born charges found by perturbation theory with r²SCAN.", "The strongest bonds set the cubic forces' share, which says little of a loosely held atom.", "The carriers' medians are weighted by the heat that each mode carries, and that of the free path needn't be the product of the other two. These medians follow whichever modes still carry the heat, so more scattering can raise them.", "Branches are counted from the lowest at each wavevector.", "The phonons' mesh has 150 wavevectors, and a listed mode's share of the heat is that of all its equivalent wavevectors together. The modes nearest Γ also stand for the longer waves that the mesh misses, so their shares, and those of the lowest frequencies, depend on the mesh.", "Tunnelling between branches is in the conductivity, and is left out of the shares of the heat and of the medians.", "Wavevectors q are in the reciprocal axes of the conventional cell.", "The vibrations are calculated without spin–orbit coupling, which can shift them with such heavy atoms."], "caution": "Some of these results are doubtful; see the notes after them.", "values": {"conductivity_W_per_m_K": 1.4, "conductivity_by_axis_W_per_m_K": {"a": 0.97, "b": 1.5, "c": 1.6}, "isotopically_pure_conductivity_W_per_m_K": 1.4, "conductivity_in_100_nm_grains_W_per_m_K": 1.3, "conductivity_by_axis_within_one_100_nm_grain_W_per_m_K": {"a": 0.93, "b": 1.5, "c": 1.6}, "frequency_below_which_heat_is_carried_in_100_nm_grains_cm-1": {"50%": 130, "90%": 503}, "percent_of_heat_by_the_lowest_three_branches_in_100_nm_grains": 27, "lattice_thermal_diffusivity_mm2_per_s": 0.57, "isochoric_heat_capacity_MJ_per_m3_K": 2.4, "heat_carriers": {"median_free_path_nm": 1.1, "median_speed_km_per_s": 1.7, "median_lifetime_ps": 0.89, "percent_of_heat_capacity_that_carries_half_the_heat": 7.6}, "frequency_below_which_heat_is_carried_cm-1": {"50%": 118, "90%": 498}, "percent_of_heat_by_frequency_cm-1": {"0 to 100": 46, "100 to 200": 19, "200 to 300": 11, "300 to 400": 9, "400 to 500": 5, "500 to 600": 5, "600 to 700": 2, "over 700": 3}, "percent_of_heat_by_branch": {"1": 8, "2": 12, "3": 10, "4": 1, "5": 1, "6": 2, "7 to 84": 65}, "modes_that_carry_the_most_heat": [{"branch": 3, "at": "q = (1/3, 0, 0)", "equivalent_wavevectors": 2, "frequency_cm-1": 18, "speed_km_per_s": 3.6, "lifetime_ps": 27, "percent_of_heat": 4.5}, {"branch": 2, "at": "q = (1/3, 0, 0)", "equivalent_wavevectors": 2, "frequency_cm-1": 12, "speed_km_per_s": 2.7, "lifetime_ps": 29, "percent_of_heat": 2.7}, {"branch": 2, "at": "q = (1/3, 0, 1/5)", "equivalent_wavevectors": 4, "frequency_cm-1": 30, "speed_km_per_s": 1.8, "lifetime_ps": 5.5, "percent_of_heat": 1.7}, {"branch": 1, "at": "q = (1/3, 0, 0)", "equivalent_wavevectors": 2, "frequency_cm-1": 11, "speed_km_per_s": 2.7, "lifetime_ps": 17, "percent_of_heat": 1.6}, {"branch": 3, "at": "q = (0, 0, 1/5)", "equivalent_wavevectors": 2, "frequency_cm-1": 49, "speed_km_per_s": 2.1, "lifetime_ps": 5.4, "percent_of_heat": 1.3}, {"branch": 2, "at": "q = (0, 0, 1/5)", "equivalent_wavevectors": 2, "frequency_cm-1": 28, "speed_km_per_s": 2.0, "lifetime_ps": 5.4, "percent_of_heat": 1.1}, {"branch": 2, "at": "q = (1/3, 1/5, 0)", "equivalent_wavevectors": 4, "frequency_cm-1": 35, "speed_km_per_s": 1.8, "lifetime_ps": 3.8, "percent_of_heat": 1.1}, {"branch": 1, "at": "q = (1/3, 1/5, 0)", "equivalent_wavevectors": 4, "frequency_cm-1": 30, "speed_km_per_s": 1.7, "lifetime_ps": 3.6, "percent_of_heat": 1.0}], "heat_capacity_weighted_anharmonic_linewidth_percent_of_frequency": 6.1, "cubic_forces_at_classical_thermal_displacements_percent_of_harmonic": 15, "four_phonon_percent_of_heat_carrying_phonons_scattering": 15, "tunnelling_percent_of_conductivity": 53}, "structure": {"cell": {"a": 24.981, "b": 5.573, "c": 5.591}, "sites": [["Sr", "4a", 0, 0.25, 0], ["Bi", "8b", 0.1998, 0.2188, 0.078], ["Nb", "8b", 0.0835, 0.2504, 0.4966], ["O", "4a", 0, 0.297, 0.4636], ["O", "8b", 0.0675, 0.0188, 0.7378], ["O", "8b", 0.0847, 0.4754, 0.1987], ["O", "8b", 0.1567, 0.1833, 0.4613], ["O", "8b", 0.2501, 0.479, 0.2829]], "relaxed_in": "r²SCAN", "starting_structure": "a calculated one from the Materials Project"}, "ground_state": {"method": "r²SCAN", "program": "dft", "energy_above_hull_meV_per_atom": 0, "magnetic_order": "none"}, "notes_on_the_results": {"notes": ["The conductivity would be 10% higher without four-phonon scattering, and unchanged in the relaxation-time approximation.", "The grains' walls are taken to scatter every phonon. The conductivity in grains includes 0.73 W/(m K) of tunnelling, which was calculated again with the walls' scattering added to the modes' widths. The values by axis within one grain include tunnelling.", "Tunnelling isn't calculated again for the mean values without four-phonon scattering and with one isotope of each element, but is held at 0.73 W/(m K).", "By the fitted force constants, the lowest optical mode at Γ is 46 cm⁻¹, moving the atoms mostly along b, with 49% of its kinetic energy on Bi, 23% on Nb, 14% on O and 14% on Sr; and the lowest mode of the waves that double the cell, at the zone-boundary point q = (1, 0, 0), is 29 cm⁻¹, moving the atoms mostly along b, with 93% of its kinetic energy on Bi. Under 40 cm⁻¹ the fit can be off by tens of cm⁻¹, and can hide a weak instability. A mode can be low because its atoms are heavy, so these shares needn't show which atom is held most loosely.", "At 300 K its phonons are strongly damped. Heat then also shifts their frequencies, which is left out, and can change the value by a third or more.", "A separate calculation of its harmonic spectrum, by frozen waves, found no imaginary mode at its own wavevectors.", "The remaining notes are on the crystal's structure and ground state.", "Without spin–orbit coupling, a wide gap in r²SCAN of an oxide of Bi is typically within about 10% of the measured edge of absorption."]}, "run_times": {"this_property": ["Drawing of randomly displaced supercells: 3 s on 4 vCPUs (AMD EPYC).", "r²SCAN single point, 68 runs: from 10 s (112 atoms, 2 k-points) to 70 s (140 atoms, 2×2×2 k-mesh) on 16 vCPUs (AMD EPYC), summing to 25 min.", "r²SCAN single point, 6 runs (84 atoms, 2 k-points): 19 to 29 s each on 4 vCPUs (AMD EPYC), summing to 2.5 min.", "r²SCAN DFPT permittivity and Born charges with their ground state (28 atoms, 48 k-points, further k-points of its own for the field's response): 33 s on 16 vCPUs (AMD EPYC).", "phono3py and FourPhonon, phonon Boltzmann transport with three-phonon scattering and randomly sampled four-phonon processes, after a fit of force constants to given forces (28 atoms, 150 three-phonon q-points): 8.2 min on 16 vCPUs (AMD EPYC).", "Together these used 9.2 vCPU-hours."]}}